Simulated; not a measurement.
{"formula": "Ba4TeSe2S", "space_group": "Imma", "property": "electronic permittivity and Born charges", "method": {"name": "HSE06 perturbation theory, with the ions held, on the structure from r²SCAN+rVV10", "program": "dft", "known_error": "In our tests of HSE06 on 19 crystals without moments, the electronic permittivity was typically 2% from the measured one, and at worst 35% too low."}, "notes": ["The indices and the reflectance, at normal incidence, hold well below the gap and above the vibrations, and the polarisability is by Clausius and Mossotti's relation. A single permittivity is a mean over directions, and the single index and the reflectance follow from the mean electronic permittivity. The principal indices are listed lowest first, and the birefringence is their spread.", "Tensors have x along a and y in the plane of a and b, and a Born tensor is that of the atom at its site's listed position, with a row for each direction of the field. An element's sites are numbered in the structure's order.", "The structure's stability wasn't tested in HSE06.", "The values leave out spin–orbit coupling.", "The remaining notes are on the crystal's structure and ground state.", "The gap in r²SCAN+rVV10 is typically 20 to 30% too narrow, by our tests.", "With spin–orbit coupling a gap in r²SCAN+rVV10 is usually too narrow, so it needn't be nearer the real one than the gap without."], "caution": "Some of these results are doubtful; see the notes after them.", "values": {"electronic_permittivity": 4.76, "refractive_index": 2.18, "principal_refractive_indices": [2.179, 2.182, 2.184], "birefringence": 0.005, "reflectance_below_the_gap": 0.138, "electronic_polarisability_Å3_per_formula_unit": 39.3, "electronic_permittivity_tensor": [[4.77, 0, 0], [0, 4.76, 0], [0, 0, 4.75]], "born_charges_e": [{"site": "Ba1", "mean": 2.53, "tensor": [[2.56, 0, 0], [0, 2.55, 0.01], [0, 0, 2.48]]}, {"site": "Ba2", "mean": 2.54, "tensor": [[2.51, 0, 0], [0, 2.52, 0], [0, 0, 2.59]]}, {"site": "Te", "mean": -2.36, "tensor": [[-2.38, 0, 0], [0, -2.39, 0], [0, 0, -2.3]]}, {"site": "Se1", "mean": -2.54, "tensor": [[-2.51, 0, 0], [0, -2.52, -0.02], [0, -0.01, -2.59]]}, {"site": "Se2", "mean": -2.58, "tensor": [[-2.6, 0, 0], [0, -2.6, 0], [0, 0, -2.52]]}, {"site": "S", "mean": -2.67, "tensor": [[-2.65, 0, 0], [0, -2.64, 0.02], [0, 0.01, -2.72]]}]}, "structure": {"cell": {"a": 9.42, "b": 9.427, "c": 13.33}, "sites": [["Ba", "8h", 0, 0.01, 0.747], ["Ba", "8i", 0.2448, 0.25, 0.5047], ["Te", "4c", 0.25, 0.25, 0.25], ["Se", "4a", 0, 0, 0], ["Se", "4d", 0.25, 0.25, 0.75], ["S", "4b", 0, 0, 0.5]], "relaxed_in": "r²SCAN+rVV10", "starting_structure": "a calculated one from the Alexandria database"}, "ground_state": {"method": "r²SCAN+rVV10", "program": "dft", "energy_above_hull_meV_per_atom": 32, "magnetic_order": "none"}, "notes_on_the_results": {"notes": ["Those differ slightly, which adds to the error of any difference between the runs, and can by itself fail a check.", "The field's k-mesh was a little too coarse. So HSE06's response is corrected by two thirds of the change that r²SCAN shows from that mesh to a converged one, since HSE06's electronic permittivity changed by about that share in our tests. Uncorrected, the mean electronic permittivity is 4.69."]}, "run_times": {"this_property": ["HSE06 single point (16 atoms, 2×2×2 k-mesh): 12 s on 16 vCPUs (AMD EPYC).", "HSE06 DFPT permittivity and Born charges with their ground state (16 atoms, 2×2×2 k-mesh): 15 min on 32 vCPUs (AMD EPYC).", "r²SCAN DFPT permittivity and Born charges with their ground state (16 atoms, 2×2×2 k-mesh): 95 s on 16 vCPUs (AMD EPYC).", "r²SCAN DFPT permittivity and Born charges with their ground state (16 atoms, 3×3×3 k-mesh, further k-points of its own for the field's response): 54 s on 16 vCPUs (Intel Xeon).", "Together these used 8.6 vCPU-hours."]}}